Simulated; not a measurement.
{"formula": "Mg5TiPt6", "space_group": "Immm", "property": "orbital make-up of the electronic states", "method": {"name": "r²SCAN, with Löwdin's projections of the states", "program": "our DFT code", "known_error": "In our tests on 61 crystals, our DFT code and VASP agreed within 0.05 eV on a centre and 1 point on a share nine times in ten, but another choice of orbitals often changes a share by 10 to 60% of itself, and typically moves a centre by 0.1 eV, or by 0.3 for an early metal's d and 0.7 for a metal's p."}, "notes": ["Our DFT code projects the states on free atoms' orbitals, made orthogonal by Löwdin's method, and our own script averages over energy, so counts and shares are approximate.", "A shell's centre is the mean energy of the middle 80% of its filled states, over all its element's atoms, and its marks are the means around their 10% and 90% points. Its count includes its share of the bonds, so a formally empty shell has one too.", "Energies are from the Fermi level, and states are counted down to −12 eV, or −17 for Ti 3d. A shell may have gaps between its marks, so its centre is a mean and needn't be a level. Weight in a distant band can pull a mark far out, and the centre too.", "Densities of states are of both spins, and are converged to about 5%, except beside narrow peaks and in dips. Those at the Fermi level are averaged over about 0.1 eV, so beside a steep edge they take in its tail.", "These states are calculated without spin–orbit coupling, which would split Pt 5d."], "caution": "Some of these results are doubtful; see the notes after them.", "values": {"filled_shells": {"Ti 3d": {"electrons_per_atom": 2.8, "centre_eV": -3.19, "lower_mark_eV": -5.6, "upper_mark_eV": -0.4}, "Pt 5d": {"electrons_per_atom": 9.3, "centre_eV": -3.75, "lower_mark_eV": -5.4, "upper_mark_eV": -2.2}}, "states_at_the_fermi_level_per_eV_per_atom": 0.28, "mean_states_per_eV_per_atom_in_ranges_from_the_fermi_level": {"−1.5 to 0 eV": 0.28, "−0.3 to 0 eV": 0.26, "0 to 0.3 eV": 0.35, "0 to 1.5 eV": 0.56}, "shares_at_the_fermi_level_percent": {"Ti 3d": 28, "Pt 5d": 22, "the rest": 50}, "states_at_the_fermi_level_per_eV_per_atom_of_its_element": {"Ti 3d": 0.94, "Pt 5d": 0.12}}, "structure": {"cell": {"a": 4.208, "b": 7.075, "c": 12.505}, "sites": [["Mg", "2a", 0, 0, 0], ["Mg", "4i", 0, 0, 0.3272], ["Mg", "4j", 0.5, 0, 0.1619], ["Ti", "2d", 0.5, 0, 0.5], ["Pt", "4h", 0, 0.2333, 0.5], ["Pt", "8l", 0, 0.2586, 0.1647]], "relaxed_in": "r²SCAN", "starting_structure": "a calculated one from the Alexandria database"}, "ground_state": {"method": "r²SCAN", "program": "our DFT code", "energy_above_hull_meV_per_atom": 3, "magnetic_order": "none"}, "notes_on_the_results": {"notes": ["Within 1.5 eV of the Fermi level the density of states, per eV and atom and averaged over about 0.1 eV, is highest (0.75) at +0.80 eV. Within 1.5 eV of the Fermi level it is lowest (0.24) at −0.40 eV.", "The rest of the states lies in shells that aren't named, such as most elements' outer s, or in no orbital, as between the atoms. At the Fermi level it is so large that the named shells are a poor description. Most metals' empty p shells aren't projected on, so their neighbours' counts and shares take in part of that weight."]}, "run_times": {"this_property": ["Our DFT code, r²SCAN single point with density of states (12 atoms, 9×9×9 k-mesh, 17×17×17 k-mesh for the density of states): 73 s on 16 vCPUs (AMD EPYC)."]}}